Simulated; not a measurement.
{"molecule": "Pt(PF3)3", "what": "The cross section and rate for the ionisation of tris(trifluorophosphine)platinum by electrons, with its polarisability, in the gas", "formula": "F9P3Pt", "ligands": {"PF3": "trifluorophosphine"}, "about": "Each species is calculated as one molecule in vacuum, in its lowest form found. Molecules are chosen to fill series, and some have never been made.", "series": ["The ions of M(PF3)3, in the gas", "The ions of Pt(CO)₃₋ₙ(PF3)ₙ, in the gas", "The ions of Pt(PF3)ₙ, in the gas"], "method": {"structure": "The lowest form found of the neutral, a singlet, from starts that the learned potential OrbMol-v2 proposed. It was relaxed in ωB97X-D3(BJ), in PySCF.", "cross_section": "The binary-encounter-Bethe (BEB) model of Kim and Rudd (Phys. Rev. A 50, 3954), a formula with no fitted constant, on the binding and kinetic energies of Hartree–Fock orbitals from PySCF 2.15.1. Those are in def2-TZVP. The level with the largest share (98%) of the orbital that ωB97X-D3(BJ)'s ion lacks is moved to ωB97M-V's vertical ionisation energy, as is any that lies above that, and the others keep Hartree–Fock's energies, which are often too deep. The rates depend strongly on those levels, so they're rougher than the peak. It's the total over all the ions that a collision gives, but leaves out excitation followed by autoionisation. Orbitals of like energies are listed together. Atoms beyond Ne have that basis uncontracted, and SBKJC core potentials, after Huo and Kim (Chem. Phys. Lett. 319, 576). Ionisation from those cores is left out.", "on_G₀W₀'s_levels": "The same sum, on ωB97X-D3(BJ)'s orbitals in that basis, with their binding energies from PySCF's G₀W₀ (density-fitted, by analytic continuation), and with no level moved. Each estimates a band of the photoelectron spectrum, without spin–orbit coupling, though beyond about 20 eV a real band often breaks up into satellites. Levels that DFT puts deeper than 40 eV only keep DFT's energies, and are marked so. A level's make-up is Löwdin's, in the free atoms' orbitals.", "dipole_and_polarisability": "ωB97M-V without its VV10 term, in PySCF, with all electrons in x2c-TZVPPall and diffuse functions. The polarisability is the electronic part alone, from the dipole in small static fields."}, "checks_against_measurements": ["On 1 measured peak cross section of a transition metal's compound, BEB on Hartree–Fock's levels is off by 0.30 Å² (2.0%), but that is too few to judge. BEB on G₀W₀'s levels is off by 9.7%.", "The rates, and the cross sections away from the peak, aren't checked.", "On 23 measured first photoelectron bands of transition metals' compounds (mostly closed shells), G₀W₀ is off by a mean of 0.25 eV (2.6%) and at most 0.7 eV, which passes the limit of 5% that was set beforehand. Their deeper levels aren't checked.", "On 16 measured polarisabilities (of hydrides, halides, three metallocenes and OsO4), ωB97M-V is off by a mean of 0.31 Å³ (3.6%), which passes the limit of 6% that was set beforehand, as do its trends. It had no case like this one, so this counts as unchecked."], "vertical_ionisation_energy_eV": {"ωB97M-V": 9.65, "PBE0-D3(BJ)": 9.56, "r²SCAN-D4": 9.4, "B2GP-PLYP-D3(BJ)": 9.81}, "Hartree–Fock_orbitals_[binding_eV,kinetic_eV,electrons]": [[10.4, 47.2, 4, "moved to the ionisation energy"], [11.5, 54.5, 2], [12.7, 59.6, 4], [16.0, 53.4, 4], [17.2, 52.8, 2], [18.7, 90.5, 8], [19.0, 88.3, 10], [20.2, 81.8, 12], [21.6, 66.3, 6], [22.1, 75.1, 12], [25.7, 62.3, 6], [45.1, 104.7, 12], [46.5, 92.6, 6], [71.4, 63.6, 6], [121.4, 48.9, 2], [717.2, 1013.4, 18]], "BEB_cross_section_Å²": {"10 eV": 0.0767, "12 eV": 0.575, "15 eV": 1.67, "20 eV": 3.72, "30 eV": 9.51, "50 eV": 16.1, "70 eV": 18.8, "100 eV": 19.9, "200 eV": 18.0, "500 eV": 11.8, "1000 eV": 7.45}, "its_peak": {"eV": 107, "Å²": 19.9}, "BEB_rate_coefficient_for_Maxwellian_electrons_m³_per_s": {"kT = 2 eV": {"value": 3e-16, "with_the_methods'_highest_and_lowest_ionisation_energies": [2.7e-16, 3.4e-16]}, "kT = 3 eV": {"value": 2.3e-15, "with_the_methods'_highest_and_lowest_ionisation_energies": [2.2e-15, 2.5e-15]}, "kT = 5 eV": {"value": 1.6e-14, "with_the_methods'_highest_and_lowest_ionisation_energies": [1.5e-14, 1.7e-14]}, "kT = 10 eV": {"value": 9.6e-14, "with_the_methods'_highest_and_lowest_ionisation_energies": [9.5e-14, 9.8e-14]}}, "on_G₀W₀'s_levels": {"G₀W₀_levels_[binding_eV,kinetic_eV,electrons,make-up]": [[9.5, 51.2, 4, "36% Pt 5d, 23% P 3p"], [10.0, 54.7, 2, "78% Pt 5d"], [10.9, 60.1, 4, "92% Pt 5d"], [14.2, 61.7, 4, "43% Pt 5d, 35% F 2p"], [15.2, 63.5, 2, "56% F 2p"], [16.0, 93.0, 6, "100% F 2p"], [16.5, 88.5, 12, "96% F 2p"], [17.6, 81.9, 12, "98% F 2p"], [18.9, 60.8, 6, "69% F 2p, 21% P 3p"], [19.6, 75.4, 12, "82% F 2p"], [22.8, 61.7, 6, "55% F 2p, 25% P 3s"], [38.5, 105.4, 12, "88% F 2s"], [40.0, 90.0, 6, "75% F 2s"], [64.0, 64.3, 6, "99% Pt 5p", "DFT's"], [109.8, 50.2, 2, "97% Pt 5s", "DFT's"], [675.3, 1012.8, 18, "100% F 1s", "DFT's"]], "BEB_cross_section_Å²": {"10 eV": 0.098, "12 eV": 0.896, "15 eV": 2.28, "20 eV": 5.61, "30 eV": 12.9, "50 eV": 20.2, "70 eV": 23.0, "100 eV": 24.0, "200 eV": 21.3, "500 eV": 13.7, "1000 eV": 8.64}, "its_peak": {"eV": 100, "Å²": 24.0}, "BEB_rate_coefficient_for_Maxwellian_electrons_m³_per_s": {"kT = 2 eV": 4.3e-16, "kT = 3 eV": 3.4e-15, "kT = 5 eV": 2.2e-14, "kT = 10 eV": 1.3e-13}, "agreement": "Its first level, at 9.54 eV, is 2% below ωB97M-V's vertical ionisation energy without its spin–orbit shift. Its peak is 21% above that on Hartree–Fock's levels, and its rate at kT = 3 eV is 44% above theirs."}, "in_ωB97M-V": {"dipole_moment_D": 0.01, "mean_polarisability_Å³": 16.1}, "atoms_in_ωB97X-D3(BJ)_Å": "Pt 0.000 0.000 0.000; F -1.237 2.135 -2.210; P -0.649 0.702 -1.999; F -1.767 -0.081 -2.759; F 0.438 0.738 -3.117; F -0.304 -2.791 1.682; P 0.281 -2.165 0.377; F -0.258 -3.245 -0.617; F 1.751 -2.677 0.486; F -0.588 2.692 1.786; P 0.353 1.456 1.633; F 1.729 2.189 1.627; F 0.334 1.013 3.132", "run_times": ["ωB97X-D3(BJ) relaxations of a neutral species, with its vibrations, and its single points in four functionals and with spin–orbit coupling, and its ions at that structure, its Hartree–Fock orbitals and its dipole in small fields, in PySCF (13 atoms): 1,767 s on 16 vCPUs (AMD EPYC).", "ωB97X-D3(BJ) single points of a neutral and its cation, with the neutral's Hartree–Fock orbitals and G0W0 levels, in PySCF (13 atoms): 470 s on 16 vCPUs (Intel Xeon)."]}